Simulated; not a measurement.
{"formula": "Li6Ce2UN6", "space_group": "P-31m", "property": "magnetic ground state among collinear orders", "method": {"name": "r²SCAN", "program": "dft", "known_error": "On compounds of Ce, Yb and the actinides in our tests, it told rightly whether a magnet has a net moment or is an antiferromagnet in 29 of 41, and gave moments to 30 of 43 that have no magnetic order. Its competing phases and elements may have used any of our builds. Put on one zero, their energies agreed within 0.13 meV per atom in nine of ten, but about one magnetic run in fifty ended in another state."}, "notes": ["The moments are spins alone, and a site's is that within a sphere whose radius is about 0.4 of its atom's shortest bond.", "The values with spin–orbit coupling rest on a further run, with no atom moved and the spins started along c. All the others leave it out. A small change in an actinide's spin doesn't show that the coupling matters little.", "r²SCAN leaves the 4f electron of trivalent Ce at the Fermi level, which can make an insulator a metal. A partly filled 4f shell has several states in r²SCAN, and a calculation can end in one that is up to 0.1 eV per atom above the lowest.", "A partly filled 5f shell has several states in r²SCAN, and a calculation can end in one that is up to 0.1 eV per atom above the lowest, with another gap and another ranking of the magnetic orders. In our tests, r²SCAN's volumes for metals with moments on uranium ran from 4% too small to 7% too large. In our tests against measurement, r²SCAN bound U₂N₃ too strongly, by 0.12 to 0.15 eV per atom, though it had UN's formation energy right.", "The moments on uranium are the spins alone, without the orbital moment, which opposes the spin and is usually as large or larger. The real moments on uranium, and their order, may be quite different, and in many such metals they vanish.", "r²SCAN can give a metal moments that are too large, or that the real one lacks, and can choose the wrong order.", "The moment on Ce is the spin alone, without the orbital moment, which opposes the spin and is usually larger."], "caution": "Some of these results are doubtful; see the notes after them.", "values": {"magnetic_order": "antiferromagnetic", "kind_of_order_is_decided_in_this_method": true, "net_moment_μB_per_formula_unit": 0.0, "site_moments_μB": {"Ce": [0.48, -0.48], "U": [0.91, -0.91]}, "with_spin_orbit": {"sizes_of_spin_moments_μB": {"Ce": 0.47, "U": 0.83}}, "without_it_on_the_same_k_points": {"sizes_of_spin_moments_μB": {"Ce": 0.48, "U": 0.91}}, "list_of_orders": [{"order": "the ground state's order (spins opposed in all of the U–U pairs at 5.45 Å, none at 6.19 Å and all of the Ce–U pairs at 3.57 Å)", "energy_meV_per_magnetic_atom": -5.1}, {"order": "Ce opposed to U (spins opposed in none of the U–U pairs at 5.45 Å, none at 6.19 Å and all of the Ce–U pairs at 3.57 Å)", "energy_meV_per_magnetic_atom": -4.8}, {"order": "parallel spins", "energy_meV_per_magnetic_atom": 0}]}, "structure": {"cell": {"a": 6.185, "c": 5.45}, "sites": [["Li", "6k", 0.3243, 0, 0.3972], ["Ce", "2c", "1/3", "2/3", 0], ["U", "1a", 0, 0, 0], ["N", "6k", 0.3125, 0, 0.7736]], "relaxed_in": "r²SCAN", "starting_structure": "a calculated one, made by putting other elements into a structure from the Materials Project or the Crystallography Open Database and relaxing it with the learned potential PET-OMat"}, "ground_state": {"method": "r²SCAN", "program": "dft", "energy_above_hull_meV_per_atom": 0}, "notes_on_the_results": {"notes": ["By their coarse meshes of k-points, the list's energies can be several meV off.", "U spins are opposed in all of the U–U pairs at 5.45 Å and in none at 6.19 Å. Ce spins are parallel out to 3.57 Å, and opposed in all of the Ce–Ce pairs at 5.45 Å and in none at 6.19 Å.", "This is the lowest state found from 14 collinear starts. The list's distances and energies, per Ce or U atom, are from rougher runs with fewer k-points, on the structure relaxed from parallel spins. With the full k-points, and relaxed only where that promised a gain, this state lies 5.1 meV per Ce or U atom below parallel spins. Relaxing this order promised next to no gain, so its structure is the one to which the parallel start relaxed. The list leaves out further states, from +1.5 up.", "The ground state's Fermi level lies about 0.1 eV above a gap of about 0.4 eV, with 2 electrons between them for every 30 atoms, and about 0.2 eV below a gap of about 0.4 eV, with 2 holes between them for every 30 atoms. DFT can miss strong correlation in the 5f bands of uranium, so the real states at the Fermi level may be quite different."]}}